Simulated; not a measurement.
{"formula": "Mn3B4", "space_group": "Immm", "property": "lattice thermal conductivity", "of": {"temperature_K": 300}, "method": {"name": "the phonons' Boltzmann equation with three-phonon, four-phonon and isotope scattering but none by electrons or spins, and wave-like tunnelling between branches, on forces from r²SCAN", "program": "The DFT code, phono3py 4.13 and FourPhonon 1.3, with our own scripts for the force constants", "known_error": "In our test on six metals, against the lattice's part in published calculations that have the electrons' scattering, three came within 15% and three were about 2 to 4 times too high, and four carbides and nitrides that we checked for their high values were 4 to 9 times too high."}, "notes": ["The conductivity is a mean over directions, for the perfect lattice as it is at 0 K, whether or not that survives to this temperature.", "The force constants were fitted to the forces in 148 randomly displaced supercells, without the long-range forces of Born charges, which need a gap.", "The forces are those of the ferromagnetic state that was calculated, at 0 K. Heat that the spins carry is left out, and so is their scattering of phonons. That scattering would lower the lattice's part, above all where the spins are disordered.", "In r²SCAN the crystal has no gap, or one of under 0.1 eV. Heat that electrons carry, which is most of a good metal's, is left out, and so is their scattering of phonons. In our test, InAs, InSb and black phosphorus, whose calculated gaps are under 0.1 eV, came within 13% of their measured conductivities. Cu, TiC and θ-TaN came within 15% of the lattice's part in published calculations that have that scattering, but W was 4 times as high. Al was about 2 to 3.5 times as high as published even without it. TiN, HfN, TaC and NbC, which were checked for their high values, were 4 to 9 times as high as published lattice parts.", "The strongest bonds set the cubic forces' share, which says little of a loosely held atom.", "The carriers' medians are weighted by the heat that each mode carries, and that of the free path needn't be the product of the other two. These medians follow whichever modes still carry the heat, so more scattering can raise them.", "Branches are counted from the lowest at each wavevector.", "The phonons' mesh has 1,530 wavevectors, and a listed mode's share of the heat is that of all its equivalent wavevectors together. The modes nearest Γ also stand for the longer waves that the mesh misses, so their shares, and those of the lowest frequencies, depend on the mesh.", "The grains' walls are taken to scatter every phonon.", "The heat capacity and the diffusivity too are the vibrations' alone.", "The supercells' electrons are smeared by 0.2 eV, which weakens any anomaly that comes from the Fermi surface.", "Wavevectors q are in the reciprocal axes of the conventional cell.", "The remaining notes are on the crystal's structure and ground state.", "r²SCAN can give a metal moments that are too large, or that the real one lacks, and can choose the wrong order."], "caution": "Some of these results are doubtful; see the notes after them.", "structure": {"cell": {"a": 2.943, "b": 3.004, "c": 12.876}, "sites": [["Mn", "2a", 0, 0, 0], ["Mn", "4j", 0.5, 0, 0.1873], ["B", "4i", 0, 0, 0.4334], ["B", "4j", 0.5, 0, 0.3585]], "relaxed_in": "r²SCAN", "starting_structure": "a measured one from the Crystallography Open Database"}, "values": {"conductivity_W_per_m_K": 60, "conductivity_by_axis_W_per_m_K": {"a": 72, "b": 57, "c": 50}, "isotopically_pure_conductivity_W_per_m_K": 61, "conductivity_in_100_nm_grains_W_per_m_K": 24, "lattice_thermal_diffusivity_mm2_per_s": 17, "isochoric_heat_capacity_MJ_per_m3_K": 3.45, "heat_carriers": {"median_free_path_nm": 190, "median_speed_km_per_s": 4.8, "median_lifetime_ps": 37, "percent_of_heat_capacity_that_carries_half_the_heat": 1.3}, "frequency_below_which_heat_is_carried_cm-1": {"50%": 132, "90%": 203}, "percent_of_heat_by_frequency_cm-1": {"0 to 75": 13, "75 to 100": 16, "100 to 125": 16, "125 to 150": 21, "150 to 175": 14, "175 to 200": 11, "200 to 225": 5, "225 to 250": 2, "over 250": 4}, "percent_of_heat_by_branch": {"1": 30, "2": 25, "3": 35, "4": 3, "5": 3, "6": 1, "7 to 21": 3}, "modes_that_carry_the_most_heat": [{"branch": 3, "at": "q = (0, 0, 1/3)", "equivalent_wavevectors": 2, "frequency_cm-1": 79, "speed_km_per_s": 8.8, "lifetime_ps": 110, "percent_of_heat": 2.9}, {"branch": 3, "at": "q = (1/17, 1/15, 1/3)", "equivalent_wavevectors": 8, "frequency_cm-1": 113, "speed_km_per_s": 8.0, "lifetime_ps": 48, "percent_of_heat": 2.7}, {"branch": 3, "at": "q = (1/17, 0, 1/3)", "equivalent_wavevectors": 4, "frequency_cm-1": 98, "speed_km_per_s": 8.5, "lifetime_ps": 67, "percent_of_heat": 2.5}, {"branch": 3, "at": "q = (1/17, 0, 0)", "equivalent_wavevectors": 2, "frequency_cm-1": 62, "speed_km_per_s": 9.1, "lifetime_ps": 120, "percent_of_heat": 2.5}, {"branch": 3, "at": "q = (0, 1/15, 0)", "equivalent_wavevectors": 2, "frequency_cm-1": 56, "speed_km_per_s": 7.4, "lifetime_ps": 140, "percent_of_heat": 2.1}, {"branch": 3, "at": "q = (2/17, 0, 1/3)", "equivalent_wavevectors": 4, "frequency_cm-1": 139, "speed_km_per_s": 7.7, "lifetime_ps": 79, "percent_of_heat": 1.8}, {"branch": 3, "at": "q = (2/17, 1/15, 1/3)", "equivalent_wavevectors": 8, "frequency_cm-1": 149, "speed_km_per_s": 7.3, "lifetime_ps": 45, "percent_of_heat": 1.8}, {"branch": 3, "at": "q = (0, 1/15, 1/3)", "equivalent_wavevectors": 4, "frequency_cm-1": 97, "speed_km_per_s": 8.2, "lifetime_ps": 51, "percent_of_heat": 1.8}], "heat_capacity_weighted_anharmonic_linewidth_percent_of_frequency": 0.57, "cubic_forces_at_classical_thermal_displacements_percent_of_harmonic": 14, "four_phonon_percent_of_heat_carrying_phonons_scattering": 3, "tunnelling_percent_of_conductivity": 0}, "measured": ["Measured: thermal conductivity 8.6 W/(m K).", "Measured: thermal conductivity 8.58 W/(m K)."], "ground_state": {"method": "r²SCAN", "program": "dft", "energy_above_hull_meV_per_atom": 20, "magnetic_order": "ferromagnetic"}, "notes_on_the_results": {"notes": ["Its phonons live so long that scattering by electrons, which is left out, may well dominate. So the conductivity may be several times too high, and fall too fast with temperature.", "The conductivity would be 3% higher without four-phonon scattering, and unchanged in the relaxation-time approximation.", "Our own correction for the longest sound waves, which phono3py's mesh samples poorly, gives 10% of the conductivity.", "A separate calculation of its harmonic spectrum, by frozen waves, found no imaginary mode at its own wavevectors."]}, "run_times": {"this_property": ["Drawing of randomly displaced supercells: 1 s on 4 vCPUs (AMD EPYC).", "r²SCAN single point, 152 runs (spin-polarised): from 26 s (21 atoms, 108 k-points) to 3.4 min (35 atoms, 4×4×4 k-mesh) on 16 vCPUs, summing to 3.4 h.", "phono3py and FourPhonon, phonon Boltzmann transport with three-phonon scattering and randomly sampled four-phonon processes, after a fit of force constants to given forces (7 atoms, 1,530 three-phonon q-points): 3.5 min on 16 vCPUs (Intel Xeon).", "Together these used 56 vCPU-hours."]}}